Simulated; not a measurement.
{"formula": "GaP", "space_group": "F-43m", "property": "a first look at the mean thermal expansion and, from orthorhombic up, each axis's", "method": {"name": "quasi-harmonic phonons in a learned potential, starting from the crystal as relaxed in r²SCAN", "program": "the learned potential PET-MAD", "settings": {"potential": "PET-MAD"}, "run_in": "PET-MAD", "by_quantity": ["bulk modulus: PET-MAD, Reuss's bound at 300 K, on a structure that the potential relaxed and DFT didn't", "Grüneisen parameter, linear thermal expansion: PET-MAD, quasi-harmonic to first order, on a structure that the potential relaxed and DFT didn't, at 300 K", "heat capacity: PET-MAD, quasi-harmonic to first order, at constant pressure, on a structure that the potential relaxed and DFT didn't, at 300 K", "mean linear thermal expansion: PET-MAD, quasi-harmonic to first order, on a structure that the potential relaxed and DFT didn't"], "in_general": "The potential, not DFT, relaxes the crystal, whose phonons are calculated with it pulled and pushed. Grüneisen's relation gives the expansion, at the volume of 0 K. A potential's phonons can change erratically with strain. Which axis expands most is often wrong. The potential gives the forces and stresses. Our own scripts relax the crystal and take its compliance and force constants by finite differences, phonopy interpolates those, and the scripts sum over the modes.", "caveats": ["This first-order formula was chosen here over the full quasi-harmonic one because it matched measured expansions better, and this crystal may have been among those compared."]}, "values": {"mean_linear_thermal_expansion_at_300_K_by_a_learned_potential_in_10⁻⁶/K": 6.2, "mean_linear_thermal_expansion_from_300_to_1000_K_by_a_learned_potential_in_10⁻⁶/K": 7.1, "mean_Grüneisen_parameter_at_300_K_by_a_learned_potential": 0.8, "thermal_pressure_coefficient_at_300_K_by_a_learned_potential_in_MPa/K": 1.44, "Reuss_bulk_modulus_at_300_K_by_a_learned_potential_in_GPa": "76.1 (and 78.4 at 0 K without vibrations)", "heat_capacity_at_constant_pressure_at_300_K_by_a_learned_potential_in_J/(K·mol_of_atoms)": 22.0, "thermal_expansion_along_a_at_300_K_by_a_learned_potential_in_10⁻⁶/K": 6.2, "thermal_expansion_along_b_at_300_K_by_a_learned_potential_in_10⁻⁶/K": 6.2, "thermal_expansion_along_c_at_300_K_by_a_learned_potential_in_10⁻⁶/K": 6.2}, "structure": {"cell": {"a": 5.451}, "sites": [["Ga", "4a", 0, 0, 0], ["P", "4c", 0.25, 0.25, 0.25]], "relaxed_in": "r²SCAN", "starting_structure": "a measured one from the Crystallography Open Database"}, "notes_on_the_results": {"notes": ["Thermal expansion, quasi-harmonic to first order, in the learned potential PET-MAD, which learned r²SCAN. The potential itself relaxed the crystal, to 20.22 Å³ per atom, and every value here is for that structure, which DFT didn't relax. The phonons are on a dense mesh, with the crystal pulled and pushed a little. It leaves out electrons, spins, defects, melting and other changes of phase, and any anharmonicity beyond the modes' shift with strain.", "At 300 K the mean linear coefficient is 6.2 × 10⁻⁶/K. The mean coefficient is 1.9 at 100 K, 5.0 at 200 K, 6.8 at 400 K, 7.1 at 500 K, 7.3 at 700 K, 7.4 at 1000 K and 7.5 at 1300 K, and averages 7.1 from 300 to 1000 K. The modes and the stiffness are kept as at 0 K, so a real crystal's coefficient usually rises further when hot.", "At 300 K the coefficient is the mean Grüneisen parameter, 0.80, times the heat capacity, 1.79 J/(K cm³), over three times the bulk modulus, 76.9 GPa by Reuss's bound, all at the volume that zero-point motion gives at 0 K. The first two multiply to the thermal pressure coefficient, by which the pressure rises at fixed volume: 1.44 MPa/K.", "The lowest third of the modes, at 101 cm⁻¹ on average and with 79% of their kinetic energy on Ga, have a Grüneisen parameter of 0.03, and add 0.1 × 10⁻⁶/K to the mean coefficient. For the middle third (262 cm⁻¹, 52% on Ga) those are 1.19 and 3.1, and for the highest (358 cm⁻¹, 82% on P) 1.34 and 3.1.", "Zero-point motion changes the static crystal's volume by +0.51%, and warming to 300 K by a further +0.30%. That takes the bulk modulus from the static crystal's 78.4 GPa to 76.1. The heat capacity at 300 K is 21.9 J/(K·mol of atoms) at constant volume, and 22.0 at constant pressure."]}, "run_times": {"this_calculation": ["The learned potential PET-MAD, relaxation (2 atoms): 9 s on 4 vCPUs (Intel Xeon).", "The learned potential PET-MAD, relaxation, and quasi-harmonic phonons in supercells (2-atom unit cell): 25 s on 4 vCPUs (Intel Xeon).", "Together these used 2.3 vCPU-minutes."]}}